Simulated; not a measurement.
{"formula": "SnCl2", "space_group": "Pnma", "property": "relaxed structure and ground state", "method": {"name": "r²SCAN", "program": "ABINIT 10.8.3", "in_general": "The crystal is relaxed with density functional theory in ABINIT, a plane-wave PAW code, using r²SCAN, a meta-GGA functional, with spin. DFT starts from a learned potential's guess (PET-MAD or PET-OMat) where that lies near the starting structure, and from the starting structure too where the guess goes far. A few collinear magnetic orders are tried wherever a moment survives, and the relaxation keeps the starting symmetry unless such an order lowers it. All this is at 0 K, for perfectly ordered crystals, without zero-point energy, spin–orbit coupling, a Hubbard U or long-range dispersion forces. ABINIT's PAW files are the JTH set, which was made with PBE."}, "structure": {"cell": {"a": 8.023, "b": 4.308, "c": 9.612}, "sites": [["Sn", "4c", 0.2278, 0.25, 0.0619], ["Cl", "4c", 0.0205, 0.25, 0.8527], ["Cl", "4c", 0.1451, 0.25, 0.4202]], "relaxed_in": "r²SCAN", "starting_structure": "a measured one from the Crystallography Open Database", "before_relaxation": {"space_group": "Pnma", "cell": {"a": 7.793, "b": 4.43, "c": 9.207}, "sites": [["Sn", "4c", 0.231, 0.25, 0.074], ["Cl", "4c", 0.022, 0.25, 0.845], ["Cl", "4c", 0.144, 0.25, 0.425]]}}, "values": {"volume_Å3_per_atom": 27.68, "density_g_per_cm3": 3.79, "formation_energy_eV_per_atom": -1.141, "band_gap_eV": 3.4, "least_direct_gap_eV": 3.56, "magnetic_order": "none"}, "measured": ["Measured at an unlisted temperature: a = 7.793 Å, b = 4.430 Å and c = 9.207 Å (Acta Crystallographica 14, 1002, 1961; COD 2310517). The relaxed volume is 4.5% larger. In the measured cell, the relaxed fractional coordinates put every atom within 0.12 Å of its measured place."], "notes_on_the_results": {"notes": ["Relaxed SnCl₂: space group Pnma, 12 atoms in the primitive cell, 27.68 Å³ per atom, 3.79 g/cm³", "Neighbours: Sn has 5 Cl (1 at 2.61, 2 at 2.74 and 2 at 3.05 Å) [1 more Cl at 3.35 Å]. Cl1 has 3 Sn (1 at 2.61 and 2 at 3.05 Å). Cl2 has 2 Sn at 2.74 Å (103° apart).", "The strongest bonds, judged by their lengths, form chains, and the shortest contact between those is Sn–Cl at 3.05 Å.", "Formation energy: −1.141 eV per atom, from grey Sn (space group Fd-3m) and Cl₂ molecules.", "Magnetism: no moments survive from a start with parallel spins.", "Band gap (r²SCAN): 3.40 eV, indirect, from a point near k = (0, 0.29, 0) to the zone-boundary point k = (0.5, 0, 0.5). The least direct gap is 3.56 eV, at a point near k = (0.41, 0, 0.21). Here k is in the reciprocal axes of the conventional cell."]}, "run_times": {"this_calculation": ["ABINIT, r²SCAN single point (12 atoms, 16 k-points, spin-polarised, light settings): 3.7 min on 16 vCPUs (AMD EPYC).", "The learned potential PET-OMat, finite-difference Hessian to precondition DFT's relaxation, 2 runs (12 atoms): 10 to 11 s each on 4 vCPUs (AMD EPYC).", "ABINIT, r²SCAN relaxation, 2 runs (12 atoms): 11 min (16 k-points, 5 steps) and 29 min (60 k-points, 7 steps) on 16 vCPUs (AMD EPYC).", "ABINIT, r²SCAN single point with band energies (12 atoms, 36 k-points, bands at 119 k-points): 6.1 min on 16 vCPUs (AMD EPYC).", "Together these used 13 vCPU-hours."]}}